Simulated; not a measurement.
{"formula": "NaLaSiS4", "space_group": "P2_1", "property": "refractive index and optical absorption", "method": {"name": "r²SCAN by independent particles, moved to HSE06's gap, without excitons, local fields, phonons or spin–orbit coupling", "program": "dft", "known_error": "In our tests on 54 crystals with direct gaps over 1.2 eV, it missed the refractive index measured below the gap by 3% on average, while Abbe numbers were about a quarter too high, and absorption near the edge was often only half the measured."}, "notes": ["r²SCAN misplaces the f levels of La, so the transitions from or to them are unreliable.", "The onsets share the error of HSE06's gap. In our tests on 150 semiconductors to which it gave 1 to 4 eV, HSE06 missed the measured gap by 0.3 eV on average, and was up to about 1 eV too narrow in ionic ones.", "Coordinates of k are in the reciprocal axes of the conventional cell.", "The remaining notes are on the crystal's structure and ground state.", "The gap in r²SCAN is typically 20 to 30% too narrow, by our tests."], "values": {"refractive_index_at_long_wavelengths": 2.19, "electronic_permittivity": 4.81, "refractive_index_at_589_nm": 2.28, "refractive_index_at_589_nm_by_polarisation": {"nearly perpendicular to the ab plane": 2.24, "along b": 2.28, "at 3° from a": 2.33}, "birefringence_at_long_wavelengths": 0.075, "birefringence_at_589_nm": 0.092, "abbe_number": 18, "onset_of_direct_absorption_at_1_per_μm_eV": 3.82, "onset_above_band_gap_eV": 0.1, "onset_of_direct_absorption_at_10_per_μm_eV": 4.29, "direct_absorption_at_589_nm_per_μm": 0, "efficiency_of_an_ideal_solar_cell_0.5_μm_thick_by_direct_absorption_percent": 0.2}, "structure": {"cell": {"a": 6.557, "b": 6.665, "c": 8.042, "beta": 105.15}, "sites": [["Na", "2a", 0.2461, 0, 0.4451], ["La", "2a", 0.273, 0.9697, 0.9473], ["Si", "2a", 0.2729, 0.4414, 0.2002], ["S", "2a", 0.0672, 0.4202, 0.3593], ["S", "2a", 0.1095, 0.4118, 0.9337], ["S", "2a", 0.4616, 0.7054, 0.2402], ["S", "2a", 0.4958, 0.7097, 0.7487]], "relaxed_in": "r²SCAN", "starting_structure": "a guess, made by putting other elements into another crystal's structure, and relaxing or resizing it with learned potentials"}, "ground_state": {"method": "r²SCAN", "program": "dft", "energy_above_hull_meV_per_atom": 0, "magnetic_order": "none"}, "notes_on_the_results": {"notes": ["Every transition is moved up by 0.56 eV, which makes the least direct gap 3.80 eV, as in HSE06. The band gap in HSE06 is 3.72 eV, and without phonons nothing is absorbed between the two.", "The transition across r²SCAN's least direct gap, at a point near k = (0.34, 0, 0.09), is weak: its Kane energy 2|p|²/m is 0.25 eV, as a mean over polarisations. The first transition at that point whose mean Kane energy is 1 eV or more lies 1.31 eV higher.", "Some polarisation reaches 1 per μm at 3.80 eV, and at 4.09 eV all of them do, a spread of 0.28 eV. The first polarisation lies along b and the last at 30° from a, 90° apart.", "Up to 11 eV, the mean ε₂, smoothed by 0.1 eV, has a peak of 8.3 at 7.4 eV."]}, "run_times": {"this_property": ["HSE06 single point with band energies (14 atoms, 3×3×3 k-mesh, bands at 9 k-points): 20 s on 16 vCPUs (Intel Xeon).", "r²SCAN single point with independent-particle optics (14 atoms, 60 k-points, 135 bands, k·p interpolation between the k-points): 99 s on 4 vCPUs (Intel Xeon).", "r²SCAN single point with independent-particle optics (14 atoms, 60 k-points, 1 k-point for the optics, 52 empty bands): 44 s on 4 vCPUs (Intel Xeon).", "Together these used 15 vCPU-minutes."]}}